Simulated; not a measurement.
{"formula": "ScAlO3", "space_group": "P2_1/m", "property": "relaxed structure and formation energy", "method": {"name": "r²SCAN", "program": "dft", "known_error": "On oxides and halides in our tests, it missed measured formation enthalpies by 0.07 eV per atom and volumes by 1% on average. Its competing phases and elements may have used any of our builds. Put on one zero, their energies agreed within 0.13 meV per atom in nine of ten, but about one magnetic run in fifty ended in another state."}, "notes": ["A learned potential took the relaxation's first steps, and DFT finished it. No distortion of lower symmetry was looked for, except any that an order of spins or orbitals brings, so the crystal may be unstable against one.", "The hull is built from a list of measured and predicted phases of these elements, in the same method. Most of those were relaxed by a learned potential and then loosely by DFT, which in a few left the potential's cell as it was.", "In our tests the cohesive energies of 22 transition metals missed by 0.4 eV per atom on average, and a compound carries its elements' errors in proportion.", "A label such as O1 counts that element's sites, in the structure's order.", "The formation energy is relative to hcp Sc (ferromagnetic in r²SCAN, unlike the real metal; the moments lower that metal by about 40 meV per Sc atom), fcc Al and O₂ molecules.", "The gap in r²SCAN is typically 20 to 30% too narrow, by our tests."], "structure": {"cell": {"a": 5.157, "b": 3.236, "c": 7.434, "beta": 107.38}, "sites": [["Sc", "2e", 0.0477, 0.25, 0.3257], ["Al", "2e", 0.475, 0.25, 0.8347], ["O", "2e", 0.1943, 0.25, 0.6122], ["O", "2e", 0.6507, 0.25, 0.1063], ["O", "2e", 0.7651, 0.25, 0.7575]], "relaxed_in": "r²SCAN", "before_relaxation": {"source": "a calculated one from the Alexandria database", "space_group": "P2_1/m", "cell": {"a": 5.209, "b": 3.263, "c": 7.497, "beta": 107.36}, "sites": [["Sc", "2e", 0.0486, 0.25, 0.3264], ["Al", "2e", 0.4752, 0.25, 0.834], ["O", "2e", 0.1937, 0.25, 0.6118], ["O", "2e", 0.65, 0.25, 0.1068], ["O", "2e", 0.7647, 0.25, 0.7564]]}}, "values": {"formation_energy_eV_per_atom": -3.552, "energy_above_hull_meV_per_atom": 31, "cohesive_energy_eV_per_atom": 6.78, "band_gap_eV": 5.43, "gap_is_direct": false, "least_direct_gap_eV": 5.6, "density_g_per_cm3": 3.36, "volume_Å3_per_atom": 11.84, "magnetic_order": "none", "dimensions_of_bonding": 3, "is_polar": false, "nearest_neighbours_Å": {"Al–O": 1.76, "Sc–O": 2.04}, "neighbours": {"Sc": "6 O at 2.04 to 2.20 Å", "Al": "5 O (1 at 1.76, 3 at 1.84 and 1 at 1.95 Å)", "O1": "1 Al at 1.84 Å and 3 Sc (1 at 2.04 and 2 at 2.18 Å)", "O2": "3 Al (2 at 1.84 and 1 at 1.95 Å) and 1 Sc at 2.20 Å", "O3": "1 Al at 1.76 Å and 2 Sc at 2.07 Å"}, "shortest_distances_of_other_pairs_Å": {"Al–Al": 2.89, "Sc–Al": 3.06, "Sc–Sc": 3.21}, "lowest_mixture_of_other_formulas": [{"formula": "Sc3AlO6", "space_group": "R-3", "share_of_atoms": 0.667, "formation_energy_eV_per_atom": -3.721, "structure_is_from": "Alexandria"}, {"formula": "Al2O3", "space_group": "R-3c", "share_of_atoms": 0.333, "formation_energy_eV_per_atom": -3.308, "structure_is_from": "the Materials Project"}], "energy_above_that_mixture_meV_per_atom": 31}, "measured": ["Measured on ScAlO3 (perovskite, Pnma): density 4.28 g/cm³.", "Measured on ScAlO3 (Pnma): volume 9.30 Å³/atom (283 K, diffraction).", "Measured on ScAlO3 (Pnma): volume 9.30 Å³/atom (293 K, diffraction).", "Measured on ScAlO3 (Pnma): volume 9.30 Å³/atom (diffraction)."], "notes_on_the_results": {"notes": ["Through its 6 O, Sc shares edges with 4 Sc and 2 Al, and corners with 4 Al. Through its 5 O, Al shares edges with 2 Sc and 2 Al, and corners with 4 Sc and 2 Al (Al–O–Al 123°).", "Another structure of this formula, a measured one (COD 1544886) in space group Pnma, lies 17 meV per atom below the crystal. That structure has a formation energy of −3.569 eV per atom and 9.3 Å³ per atom, and is listed with 20 atoms in its primitive cell. On its own mesh of k-points, that structure's gap is 5.2 eV in r²SCAN.", "The relaxed crystal is itself among the listed phases, one from Alexandria.", "No moments survive from a start with parallel spins.", "The band gap is indirect, from a point near k = (0, 0.32, 0.5) to Γ. The least direct gap lies at the zone-boundary point k = (0.5, 0, −0.5). Here k is in the reciprocal axes of the conventional cell."]}, "run_times": {"relaxation_and_ground_state": ["The learned potential PET-MAD, first guess at the structure, which DFT may not use (10 atoms): 11 s on 4 vCPUs (Intel Xeon).", "r²SCAN single point, 2 runs (10 atoms): 11 s (80 k-points, spin-polarised) and 12 s (324 k-points) on 4 vCPUs (AMD EPYC).", "r²SCAN relaxation (10 atoms, 80 k-points, 5 steps): 8 s on 4 vCPUs (AMD EPYC).", "r²SCAN single point with band energies, 2 runs (10 atoms, 80 k-points): 7 s (bands at 29 k-points) and 10 s (bands at 163 k-points) on 4 vCPUs (AMD EPYC).", "Together these used 3.9 vCPU-minutes."]}}